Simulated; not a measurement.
{"formula": "Ca3Cu4Al2", "space_group": "C2/m", "property": "relaxed structure and formation energy", "method": {"name": "r²SCAN", "program": "dft", "known_error": "On alloys and other crystals with few anions or none in our tests, it missed measured formation enthalpies by 0.05 eV per atom and volumes by 1.5% on average. Its competing phases and elements may have used one too. Put on one zero, their energies agreed within 0.13 meV per atom in nine of ten, but about one magnetic run in fifty ended in another state."}, "notes": ["A learned potential took the relaxation's first steps, and DFT finished it. No distortion of lower symmetry was looked for, except any that an order of spins or orbitals brings, so the crystal may be unstable against one.", "The hull is built from a list of measured and predicted phases of these elements, in the same method. Most of those were relaxed by a learned potential and then loosely by DFT, which in a few left the potential's cell as it was.", "In our tests the cohesive energies of 22 transition metals missed by 0.4 eV per atom on average, and a compound carries its elements' errors in proportion.", "The states at the Fermi level are averaged over about 0.1 eV.", "A label such as Ca1 counts that element's sites, in the structure's order.", "The formation energy is relative to fcc Ca, fcc Cu and fcc Al.", "Our list of phases has no other structure of this formula, so none was compared."], "values": {"formation_energy_eV_per_atom": -0.261, "energy_above_hull_meV_per_atom": 0, "cohesive_energy_eV_per_atom": 3.48, "band_gap_eV": 0.0, "states_at_fermi_level_per_eV_per_atom": 0.48, "unenhanced_sommerfeld_coefficient_mJ_per_K2_per_mol_of_atoms": 1.13, "density_g_per_cm3": 3.91, "volume_Å3_per_atom": 20.23, "magnetic_order": "none", "dimensions_of_bonding": 3, "is_polar": false, "nearest_neighbours_Å": {"Cu–Al": 2.46, "Ca–Cu": 2.88}, "neighbours": {"Ca1": "8 Cu (2 at 2.88, 2 at 3.29 and 4 at 3.33 Å, the nearest two 180° apart), 6 Al (2 at 3.53 and 4 at 3.54 Å) and 4 Ca at 3.83 Å", "Ca2": "6 Cu (1 at 3.01, 2 at 3.05 and 3 at 3.09 Å), 4 Al (1 at 3.20, 1 at 3.25 and 2 at 3.45 Å) and 5 Ca (1 at 3.56, 2 at 3.64 and 2 at 3.83 Å)", "Cu1": "2 Al at 2.54 Å, 2 Cu at 2.62 Å and 6 Ca (2 at 3.05, 3 at 3.09 and 1 at 3.29 Å)", "Cu2": "3 Al at 2.46 Å, 3 Cu (2 at 2.54 and 1 at 2.62 Å) and 4 Ca (1 at 2.88, 1 at 3.01 and 2 at 3.33 Å)", "Al": "5 Cu (3 at 2.46 and 2 at 2.54 Å) and 7 Ca at 3.20 to 3.54 Å [distorted icosahedron]"}, "lowest_mixture_of_other_formulas": [{"formula": "Ca2Cu2Al", "space_group": "Immm", "share_of_atoms": 0.556, "formation_energy_eV_per_atom": -0.235, "structure_is_by_analogy": true}, {"formula": "CaCu2Al", "space_group": "P6_3/mmc", "share_of_atoms": 0.444, "formation_energy_eV_per_atom": -0.279, "structure_is_from": "Alexandria"}], "energy_above_that_mixture_meV_per_atom": -7}, "structure": {"cell": {"a": 10.531, "b": 4.254, "c": 8.285, "beta": 101.15}, "sites": [["Ca", "2a", 0, 0, 0], ["Ca", "4i", 0.3753, 0, 0.6173], ["Cu", "4i", 0.0852, 0, 0.6382], ["Cu", "4i", 0.2529, 0, 0.9168], ["Al", "4i", 0.3233, 0, 0.2173]], "relaxed_in": "r²SCAN", "before_relaxation": {"source": "a calculated one from the Alexandria database", "space_group": "C2/m", "cell": {"a": 10.55, "b": 4.289, "c": 8.353, "beta": 101.29}, "sites": [["Ca", "2a", 0, 0, 0], ["Ca", "4i", 0.3755, 0, 0.6176], ["Cu", "4i", 0.0847, 0, 0.6365], ["Cu", "4i", 0.2564, 0, 0.9172], ["Al", "4i", 0.3216, 0, 0.2195]]}}, "notes_on_the_results": {"notes": ["The relaxed crystal is itself among the listed phases, one from Alexandria.", "No lower state came from starting with parallel spins."]}, "run_times": {"relaxation_and_ground_state": ["The learned potential PET-MAD, first guess at the structure, which DFT may not use (9 atoms): 15 s on 4 vCPUs (Intel Xeon).", "r²SCAN single point, 2 runs (9 atoms): 16 s (200 k-points, light settings) and 24 s (60 k-points, spin-polarised) on 4 vCPUs (AMD EPYC).", "r²SCAN single point, 3 runs (9 atoms): from 11 s (480 k-points) to 13 s (200 k-points, spin-polarised, light settings) on 16 vCPUs (AMD EPYC), summing to 35 s.", "r²SCAN relaxation (9 atoms, 200 k-points, 5 steps): 16 s on 16 vCPUs (AMD EPYC).", "r²SCAN single point with band energies (9 atoms, 240 k-points, bands at 348 k-points): 18 s on 16 vCPUs (AMD EPYC).", "Together these used 22 vCPU-minutes."]}}